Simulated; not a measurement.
{"series": "Sc on Ge's site in different crystals", "what_changes": "the host, in order of its band gap", "about": "These values are gathered from the members' own records, and the series may have further members that aren't given here. A pair of members is compared in the methods that have both. The methods disagree on it if two put it in opposite orders, each by more than any stated margin, and it's otherwise too close to tell if one is within that margin. Signs are counted likewise. A percentage is null where the mean size is within the margin. Agreement between methods doesn't show that they're right.", "quantities": [{"quantity": "the donor level, at which it stops being positive, in eV below the conduction-band bottom", "methods_and_checks": ["Each member is one guest atom in a supercell at one k-point, corrected for the cell's size, and usually by a larger cell in r²SCAN, which in narrow gaps has four. With VASP its structures were searched for in PBEsol and relaxed in r²SCAN, with rVV10 where that is named. The hybrids HSE06 and DD-RSH-CAM, in our DFT code, start mainly from those and from each other's, and r²SCAN's levels are set against HSE06's band edges, so the three aren't independent. Spin–orbit coupling is left out. Where an element has several sites, members may be on different ones. A value that isn't settled is left out, and the members' own records have further doubts. On 104 measured levels r²SCAN was 14% of the gap off on average, which passed our mark. It missed on 3d metals on a site and in Ge. On 105 measured levels HSE06 was 13% of the gap off on average, which passed our mark. It missed on 3d metals on a site, on interstitials and in Ge. On 98 measured levels DD-RSH-CAM was 16% of the gap off on average, which passed our mark. It missed on 3d metals on a site, on interstitials, in Ge, on single acceptors, on interstitial hydrogen and on 3d metals. The tests of the method as it's run here weren't blind: the calculation, and our rules for which values count, were refined after results on those cases had been seen, though nothing was fitted to them. In earlier blind tests against measurement, all three passed our mark on hydrogen and missed it on single donors, and r²SCAN passed it on 3d metals and missed it on single acceptors. A level in the gap is never negative, so the tally of signs says nothing here."], "members": [{"member": "GeTe (R3m)", "note": "A hydrogen-like model gives it in each method.", "r²SCAN+rVV10": 0.0, "HSE06": 0.0, "DD-RSH-CAM": 0.0}, {"member": "GeSi3 (P-4m2)", "r²SCAN": 0.75, "HSE06": 0.79, "DD-RSH-CAM": 0.68}, {"member": "GeSi (F-43m)", "note": "None was found in HSE06 and DD-RSH-CAM. None is counted, though there may be one, in r²SCAN. It was also given starting structures that our other runs suggested, which other members may have lacked."}, {"member": "GeSe (Pnma)", "note": "It is (+1/−1) in r²SCAN+rVV10.", "r²SCAN+rVV10": 0.13, "HSE06": 0.13, "DD-RSH-CAM": 0.07}, {"member": "Ge4Se3S (P-1)", "note": "A hydrogen-like model gives it in r²SCAN+rVV10. A spread carrier makes it less sure in DD-RSH-CAM.", "r²SCAN+rVV10": 0.01, "HSE06": 0.22, "DD-RSH-CAM": 0.19}, {"member": "Ge4SeS3 (P-1)", "note": "A hydrogen-like model gives it in r²SCAN+rVV10. A spread carrier makes it less sure in DD-RSH-CAM.", "r²SCAN+rVV10": 0.03, "HSE06": 0.37, "DD-RSH-CAM": 0.32}, {"member": "GeSe2 (I-42d)", "note": "It is (+1/−1) in each method.", "r²SCAN+rVV10": 1.94, "HSE06": 1.92, "DD-RSH-CAM": 2.14}, {"member": "GeO2 (P4_2/mnm)", "note": "None is counted, though there may be one, in r²SCAN and HSE06. In DD-RSH-CAM a state came from a start with a further trapped hole, which r²SCAN wasn't given.", "DD-RSH-CAM": 4.0}, {"member": "GeO2 (P3_121)", "note": "It is (+1/−1) in HSE06. It is (+3/0) in DD-RSH-CAM. It isn't settled in r²SCAN.", "HSE06": 3.9, "DD-RSH-CAM": 5.21}], "agreement": {"margin": 0.05, "all methods": {"on_each_member's_sign": {"agree": 4, "disagree": 0, "too_close_to_tell": 3}, "on_each_pair's_order": {"agree": 16, "disagree": 2, "too_close_to_tell": 3}}, "HSE06 against DD-RSH-CAM": {"on_each_member's_sign": {"agree": 6, "disagree": 0, "too_close_to_tell": 1}, "on_each_pair's_order": {"agree": 21, "disagree": 0}, "mean_difference": -0.183, "mean_absolute_difference_as_percent_of_the_mean_size": 20.7, "mean_absolute_difference_in_changes_between_members_as_percent_of_their_mean_size": 24.0}, "r²SCAN+rVV10 against DD-RSH-CAM": {"on_each_member's_sign": {"agree": 2, "disagree": 0, "too_close_to_tell": 3}, "on_each_pair's_order": {"agree": 5, "disagree": 2, "too_close_to_tell": 3}, "mean_difference": -0.122, "mean_absolute_difference_as_percent_of_the_mean_size": 26.8, "mean_absolute_difference_in_changes_between_members_as_percent_of_their_mean_size": 19.9}}}, {"quantity": "the acceptor level, at which it turns negative, in eV above the valence-band top", "methods_and_checks": ["Each member is one guest atom in a supercell at one k-point, corrected for the cell's size, and usually by a larger cell in r²SCAN, which in narrow gaps has four. With VASP its structures were searched for in PBEsol and relaxed in r²SCAN, with rVV10 where that is named. The hybrids HSE06 and DD-RSH-CAM, in our DFT code, start mainly from those and from each other's, and r²SCAN's levels are set against HSE06's band edges, so the three aren't independent. Spin–orbit coupling is left out. Where an element has several sites, members may be on different ones. A value that isn't settled is left out, and the members' own records have further doubts. On 104 measured levels r²SCAN was 14% of the gap off on average, which passed our mark. It missed on 3d metals on a site and in Ge. On 105 measured levels HSE06 was 13% of the gap off on average, which passed our mark. It missed on 3d metals on a site, on interstitials and in Ge. On 98 measured levels DD-RSH-CAM was 16% of the gap off on average, which passed our mark. It missed on 3d metals on a site, on interstitials, in Ge, on single acceptors, on interstitial hydrogen and on 3d metals. The tests of the method as it's run here weren't blind: the calculation, and our rules for which values count, were refined after results on those cases had been seen, though nothing was fitted to them. In earlier blind tests against measurement, all three passed our mark on hydrogen and missed it on single donors, and r²SCAN passed it on 3d metals and missed it on single acceptors. A level in the gap is never negative, so the tally of signs says nothing here."], "members": [{"member": "GeTe (R3m)", "note": "None is counted, though there may be one, in each method."}, {"member": "GeSi3 (P-4m2)", "r²SCAN": 0.35, "HSE06": 0.25, "DD-RSH-CAM": 0.27}, {"member": "GeSi (F-43m)", "note": "It was also given starting structures that our other runs suggested, which other members may have lacked.", "r²SCAN": 0.33, "HSE06": 0.22, "DD-RSH-CAM": 0.21}, {"member": "GeSe (Pnma)", "note": "It is (+1/−1) in r²SCAN+rVV10.", "r²SCAN+rVV10": 1.23, "HSE06": 1.3, "DD-RSH-CAM": 1.29}, {"member": "Ge4Se3S (P-1)", "note": "None is counted, though there may be one, in each method."}, {"member": "Ge4SeS3 (P-1)", "note": "None is counted, though there may be one, in each method."}, {"member": "GeSe2 (I-42d)", "note": "It is (+1/−1) in each method.", "r²SCAN+rVV10": 0.44, "HSE06": 0.53, "DD-RSH-CAM": 0.71}, {"member": "GeO2 (P4_2/mnm)", "note": "It rests on a trapped carrier's orbital in r²SCAN. In DD-RSH-CAM a state came from a start with a further trapped hole, which r²SCAN wasn't given.", "r²SCAN": 0.65, "HSE06": 0.24, "DD-RSH-CAM": 1.42}, {"member": "GeO2 (P3_121)", "note": "It is (+1/−1) in HSE06. It rests on a trapped carrier's orbital in r²SCAN.", "r²SCAN": 2.27, "HSE06": 1.68, "DD-RSH-CAM": 3.55}], "agreement": {"margin": 0.05, "all methods": {"on_each_member's_sign": {"agree": 6, "disagree": 0}, "on_each_pair's_order": {"agree": 10, "disagree": 2, "too_close_to_tell": 3}}, "DD-RSH-CAM against HSE06": {"on_each_member's_sign": {"agree": 6, "disagree": 0}, "on_each_pair's_order": {"agree": 10, "disagree": 2, "too_close_to_tell": 3}, "mean_difference": 0.538, "mean_absolute_difference_as_percent_of_the_mean_size": 77.5, "mean_absolute_difference_in_changes_between_members_as_percent_of_their_mean_size": 122.0}, "r²SCAN against HSE06": {"on_each_member's_sign": {"agree": 4, "disagree": 0}, "on_each_pair's_order": {"agree": 3, "disagree": 0, "too_close_to_tell": 3}, "mean_difference": 0.303, "mean_absolute_difference_as_percent_of_the_mean_size": 50.6, "mean_absolute_difference_in_changes_between_members_as_percent_of_their_mean_size": 40.3}, "r²SCAN+rVV10 against HSE06": {"on_each_member's_sign": {"agree": 2, "disagree": 0}, "on_each_pair's_order": {"agree": 1, "disagree": 0}, "mean_difference": -0.08, "mean_absolute_difference_as_percent_of_the_mean_size": 8.7, "mean_absolute_difference_in_changes_between_members_as_percent_of_their_mean_size": 2.6}}}, {"quantity": "formation energy from the elements at 0 K, with the Fermi level in mid-gap, in eV", "methods_and_checks": ["The guest comes from its element at 0 K, and any atom that it replaces returns to its own, so no compound limits their chemical potentials. The Fermi level is in the middle of HSE06's gap, and each method has its own lowest charge there. The elements have r²SCAN's structures and magnetic orders in each method, but for weak moments and moves worth under 0.05 eV, and any change that r²SCAN found in a larger supercell is added in each. Unless it's noted otherwise, the r²SCAN and rev-vdW-DF2 values are VASP's, shifted by our DFT code's difference from it on single points in r²SCAN. The HSE06 value comes from the same code and supercells as its levels, with no dispersion forces. The rev-vdW-DF2 value comes from single points in VASP on r²SCAN's structures and spins, at each charge within 0.5 eV of the lowest in r²SCAN. HSE06's and rev-vdW-DF2's formation energies haven't been checked against measurements."], "members": [{"member": "GeTe (R3m)", "note": "HSE06's value rests on elemental Sc, and a hybrid is poorly suited to a metal with partly filled d bands.", "r²SCAN+rVV10": -2.51, "HSE06": -2.54, "rev-vdW-DF2": -1.98}, {"member": "GeSi3 (P-4m2)", "note": "HSE06's value rests on elemental Sc, and a hybrid is poorly suited to a metal with partly filled d bands.", "r²SCAN": 2.05, "HSE06": 2.05, "rev-vdW-DF2": 2.08}, {"member": "GeSi (F-43m)", "note": "HSE06's value rests on elemental Sc, and a hybrid is poorly suited to a metal with partly filled d bands. It was also given starting structures that our other runs suggested, which other members may have lacked.", "r²SCAN": 1.95, "HSE06": 1.96, "rev-vdW-DF2": 1.95}, {"member": "GeSe (Pnma)", "note": "HSE06's value rests on elemental Sc, and a hybrid is poorly suited to a metal with partly filled d bands.", "r²SCAN+rVV10": -2.74, "HSE06": -2.78, "rev-vdW-DF2": -2.31}, {"member": "Ge4Se3S (P-1)", "note": "HSE06's value rests on elemental Sc, and a hybrid is poorly suited to a metal with partly filled d bands.", "r²SCAN+rVV10": -2.92, "HSE06": -2.95, "rev-vdW-DF2": -2.39}, {"member": "Ge4SeS3 (P-1)", "note": "HSE06's value rests on elemental Sc, and a hybrid is poorly suited to a metal with partly filled d bands.", "r²SCAN+rVV10": -2.98, "HSE06": -3.01, "rev-vdW-DF2": -2.46}, {"member": "GeSe2 (I-42d)", "note": "HSE06's value rests on elemental Sc, and a hybrid is poorly suited to a metal with partly filled d bands.", "r²SCAN+rVV10": -2.75, "HSE06": -2.65, "rev-vdW-DF2": -2.37}, {"member": "GeO2 (P4_2/mnm)", "note": "HSE06's value rests on elemental Sc, and a hybrid is poorly suited to a metal with partly filled d bands. The shift of VASP's values is 0.27 eV downwards. In DD-RSH-CAM a state came from a start with a further trapped hole, which r²SCAN wasn't given.", "r²SCAN": -3.42, "HSE06": -3.55, "rev-vdW-DF2": -3.08}, {"member": "GeO2 (P3_121)", "note": "HSE06's value rests on elemental Sc, and a hybrid is poorly suited to a metal with partly filled d bands.", "r²SCAN": -2.56, "HSE06": -2.43, "rev-vdW-DF2": -2.68}], "agreement": {"margin": 0.1, "all methods": {"on_each_member's_sign": {"agree": 9, "disagree": 0}, "on_each_pair's_order": {"agree": 25, "disagree": 5, "too_close_to_tell": 6}}, "rev-vdW-DF2 against HSE06": {"on_each_member's_sign": {"agree": 9, "disagree": 0}, "on_each_pair's_order": {"agree": 25, "disagree": 5, "too_close_to_tell": 6}, "mean_difference": 0.296, "mean_absolute_difference_as_percent_of_the_mean_size": 13.3, "mean_absolute_difference_in_changes_between_members_as_percent_of_their_mean_size": 16.0}, "r²SCAN+rVV10 against HSE06": {"on_each_member's_sign": {"agree": 5, "disagree": 0}, "on_each_pair's_order": {"agree": 8, "disagree": 0, "too_close_to_tell": 2}, "mean_difference": 0.006, "mean_absolute_difference_as_percent_of_the_mean_size": 1.7, "mean_absolute_difference_in_changes_between_members_as_percent_of_their_mean_size": 22.6}, "r²SCAN against HSE06": {"on_each_member's_sign": {"agree": 4, "disagree": 0}, "on_each_pair's_order": {"agree": 5, "disagree": 0, "too_close_to_tell": 1}, "mean_difference": -0.0025, "mean_absolute_difference_as_percent_of_the_mean_size": 2.7, "mean_absolute_difference_in_changes_between_members_as_percent_of_their_mean_size": 3.7}}}]}